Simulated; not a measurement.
{"formula": "Ba2SrAs4", "space_group": "Fdd2", "property": "point defect", "of": {"defect": "interstitial H"}, "method": {"name": "r²SCAN+rVV10 supercell at one k-point, searched from several starting structures in PBEsol, corrected for its size, and set against HSE06's band edges", "program": "VASP 6.6.1, with our DFT code for the band edges and the permittivity, and pydefect 0.10.1 for the correction", "known_error": "Hydrogen's levels were 0.07 eV from measured ones on average in eight semiconductors; formation energies were 0.5 eV off for Schottky and Frenkel pairs, nearly all in halides, and a like calculation of neutral oxygen vacancies was 0.8 eV off."}, "notes": ["Charges from +1 to −1 were calculated, in a supercell of 56 atoms whose images lie 12.2 Å apart. There, at one mean-value k-point, away from Γ, VASP relaxed twelve defect structures with PBEsol, and then, with r²SCAN+rVV10, the best at each charge that the defect held. A relaxation stops, often at its first step in the second functional, once it is predicted to gain under 4 meV more in the first or 8 meV in the second, and that gain is counted. One that runs out of steps may have up to 50 meV left. The size correction (after Kumagai and Oba) uses a static permittivity of 13.5 to 18.7 by axis.", "H₂ is taken as no richer than at 1000 K and 1 bar, and all else is at 0 K.", "Only its likeliest places were calculated, so a lower one may have been missed. Only the nearest neighbours are listed, so longer bonds may be left out."], "caution": "Some of these results are doubtful; see the notes after them.", "structure": {"cell": {"a": 15.409, "b": 18.753, "c": 6.078}, "sites": [["Ba", "16b", -0.0008, 0.168, 0], ["Sr", "8a", 0, 0, 0.5172], ["As", "16b", 0.0819, 0, 0.0145], ["As", "16b", 0.0943, 0.3287, 0.9967]], "relaxed_in": "r²SCAN+rVV10", "starting_structure": "a calculated one, made by putting other elements into a structure from the Materials Project or the Crystallography Open Database and relaxing it with the learned potential PET-OMat"}, "values": {"host_band_gap_eV": 1.18, "stable_charges": [1, -1], "further_charges_may_be_stable": true, "transition_levels": [{"charges": "+1/-1", "above_valence_band_eV": 0.74, "below_conduction_band_eV": 0.44}], "formation_energy_with_fermi_level_at_valence_band_top_eV": {"+1": 0.47, "-1": 1.94}, "formation_energy_with_fermi_level_in_mid_gap_eV": 1.05, "growth_for_these_energies": {"favours_the_defect": "most", "chemical_potentials_from_elements_at_0_K_eV": {"H": -0.71}, "in_equilibrium_with": ["H₂ gas at 1000 K and 1 bar"]}}, "ground_state": {"method": "r²SCAN+rVV10", "program": "our DFT code", "energy_above_hull_meV_per_atom": 7, "magnetic_order": "none"}, "notes_on_the_results": {"notes": ["Aligned by the mean electrostatic potential, HSE06's valence-band top lies 0.22 eV below r²SCAN+rVV10's, and its conduction-band bottom 0.19 eV above r²SCAN+rVV10's, whose gap is 0.77 eV with the supercell's settings. Unless it is said below, a deep level stays put while those edges move, so its depth changes by that edge's shift.", "The level (+1/−1) takes more than one electron at once, but there the charge 0 lies 0.06 eV higher with its electron self-trapped (and its self-interaction taken out), so near that a negative U isn't shown.", "At a charge of +1, it has 1 As at 1.54 Å. At a charge of −1, it has 1 As at 1.57 Å.", "The following capture's numbers are only for information, and aren't settled, since one of its two states is never stable. At a charge of 0 the defect can capture a hole from the valence-band top, which frees 0.80 eV. The atoms then move, by 4.5 amu^½ Å in mass-weighted distance, and give 0.39 eV to phonons, so the emission peaks at 0.41 eV. Of that relaxation, 0.06 eV is the correction for the cell's size, mostly for the ions' polarisation beyond it. The motion and its forces are only those within the cell. By the forces that set off that motion, the phonons' mean energy is 16 meV, and so the Huang–Rhys factor is 24. That makes the band 0.19 eV wide at half its height in the cold, and 0.34 eV at 300 K. The two states' parabolas cross 0.11 eV up, which is the classical barrier to capture without light. Any error in HSE06's gap passes into these energies. This capture is at the level (+1/0), 0.80 eV above the valence-band top and 0.38 eV below the conduction-band bottom. That isn't among the levels above, since the state at a charge of 0 misses being stable by 0.06 eV where it comes nearest. In that state the electron traps itself. 26% of its orbital is on one As, with 33% in all on two more As nearby. The first As's 2 bonds to As, of 2.48 to 2.58 Å, change by between −0.03 and +0.48 Å, its 2 bonds to Sr, of 3.30 to 3.34 Å, shorten by between 0.06 and 0.14 Å, and its 4 bonds to Ba, of 3.35 to 3.46 Å, change by between −0.13 and +0.04 Å. At another As, the angle between its two bonds closes from 97° to 84°.", "With the Fermi level at the valence-band top, the formation energy is 1.26 eV at a charge of 0. By these runs that charge is never stable.", "The remaining notes are on the crystal's structure and ground state.", "At its size, the gap in r²SCAN+rVV10 is typically 20 to 40% too narrow, by our tests, and can be under half the real one."]}, "run_times": {"this_property": ["Our DFT code, r²SCAN single point, 2 runs (14 atoms): 17 s (24 k-points) and 42 s (96 k-points) on 4 vCPUs (AMD EPYC).", "Our DFT code, r²SCAN single point with band energies (14 atoms, 48 k-points, bands at 88 k-points): 30 s on 16 vCPUs (AMD EPYC).", "Our DFT code, r²SCAN single point with band energies (14 atoms, 48 k-points, bands at 4 k-points): 28 s on 4 vCPUs (AMD EPYC).", "Our DFT code, HSE06 single point with band energies (14 atoms, 45 k-points, bands at 2 k-points): 4.7 min on 16 vCPUs (AMD EPYC).", "Our DFT code, r²SCAN single point with band energies (14 atoms, 75 k-points, bands at 4 k-points): 45 s on 4 vCPUs (Intel Xeon).", "Our DFT code, r²SCAN DFPT Γ-point phonons, permittivity and Born charges with their ground state (14 atoms, 48 k-points, further k-points of its own for the field's response): 2.4 min on 16 vCPUs (AMD EPYC).", "pydefect, finite-size charge corrections, 15 runs: 2 to 3 s each on 4 vCPUs, summing to 40 s.", "Its runs, timed or not, include those on the perfect crystal, and any on an element, but not those behind its hull of competing phases."]}}